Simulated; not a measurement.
{"formula": "Ga2SnCl8", "space_group": "C2/m", "property": "refractive index and optical absorption", "method": {"name": "r²SCAN+rVV10 by independent particles, moved to HSE06's gap, without excitons, local fields, phonons or spin–orbit coupling", "program": "dft", "known_error": "In our tests on 54 crystals with direct gaps over 1.2 eV, it missed the refractive index measured below the gap by 3% on average, while Abbe numbers were about a quarter too high, and absorption near the edge was often only half the measured."}, "notes": ["Local fields would lower the index and the absorption most for light polarised perpendicular to its chains.", "The onsets rest on HSE06's gap, which is too narrow in such halides, and leave out excitons, which lower a real edge and so take back part of that error. In our tests on five, that gap lay from 1.5 eV under the measured edge of absorption to 0.3 above it.", "Coordinates of k are in the reciprocal axes of the conventional cell.", "The remaining notes are on the crystal's structure and ground state.", "The gap of a halide in r²SCAN+rVV10 is typically 25 to 35% too narrow, by our tests."], "caution": "Some of these results are doubtful; see the notes after them.", "values": {"refractive_index_at_long_wavelengths": 1.86, "electronic_permittivity": 3.46, "refractive_index_at_589_nm": 1.91, "refractive_index_at_589_nm_by_polarisation": {"along b": 1.84, "at 35° from c": 1.94, "at 21° from a": 1.95}, "birefringence_at_long_wavelengths": 0.094, "birefringence_at_589_nm": 0.103, "abbe_number": 23, "onset_of_direct_absorption_at_1_per_μm_eV": 4.52, "onset_above_band_gap_eV": 0.13, "onset_of_direct_absorption_at_10_per_μm_eV": 4.6, "direct_absorption_at_589_nm_per_μm": 0, "efficiency_of_an_ideal_solar_cell_0.5_μm_thick_by_direct_absorption_percent": 0.0}, "structure": {"cell": {"a": 12.596, "b": 7.322, "c": 6.787, "beta": 103.71}, "sites": [["Ga", "4i", 0.2033, 0, 0.6799], ["Sn", "2a", 0, 0, 0], ["Cl", "4i", 0.1761, 0, 0.3453], ["Cl", "4i", 0.3774, 0, 0.7898], ["Cl", "8j", 0.1169, 0.2325, 0.7762]], "relaxed_in": "r²SCAN+rVV10", "starting_structure": "a calculated one, made by putting other elements into a structure from the Materials Project or the Crystallography Open Database and relaxing it with the learned potential PET-OMat"}, "ground_state": {"method": "r²SCAN+rVV10", "program": "dft", "energy_above_hull_meV_per_atom": 26, "magnetic_order": "none"}, "notes_on_the_results": {"notes": ["Every transition is moved up by 0.69 eV, which makes the least direct gap 4.52 eV, as in HSE06. The band gap in HSE06 is 4.39 eV, and without phonons nothing is absorbed between the two.", "The transition across r²SCAN+rVV10's least direct gap, at the zone-boundary point k = (0.5, 0.5, −0.5), is weak: its Kane energy 2|p|²/m is 0.72 eV, as a mean over polarisations. The first transition at that point whose mean Kane energy is 1 eV or more lies 0.23 eV higher. But absorption is strong just above that gap, so the transition across the least direct gap doesn't describe the edge.", "Some polarisation reaches 1 per μm at 4.52 eV, and at 4.69 eV all of them do, a spread of 0.17 eV. The first polarisation lies along b and the last at 35° from c, 90° apart.", "Up to 12 eV, the mean ε₂, smoothed by 0.1 eV, has 5 peaks, of which the lowest in energy and the most prominent are 4.1 at 4.8 eV, 5.0 at 5.9 eV, 3.1 at 7.4 eV and 3.8 at 9.6 eV.", "Spin–orbit coupling, which is left out, narrows the least direct gap by 0.11 eV, and may move the onsets by as much.", "The remaining notes are on the crystal's structure and ground state.", "The crystal's relaxation moved far from the starting structure.", "The crystal lies 26 meV per atom above another structure of this formula, one from Alexandria in space group C2/c."]}, "run_times": {"this_property": ["HSE06 single point with band energies (11 atoms, 3×3×3 k-mesh, bands at 6 k-points): 43 s on 16 vCPUs (Intel Xeon).", "r²SCAN+rVV10 single point with independent-particle optics (11 atoms, 60 k-points, 30-point k-mesh for the optics, 103 bands, k·p interpolation between the k-points): 73 s on 4 vCPUs (Intel Xeon).", "r²SCAN+rVV10 single point with independent-particle optics (11 atoms, 60 k-points, 1 k-point for the optics, 27 empty bands): 40 s on 4 vCPUs (Intel Xeon).", "Together these used 19 vCPU-minutes."]}}